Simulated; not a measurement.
{"formula": "Ti2RhPt", "space_group": "C2/m", "property": "magnetic ground state among collinear orders", "method": {"name": "r²SCAN", "program": "dft", "known_error": "On metals with no moment on V to Ni or in an f shell in our tests, it told rightly whether a magnet has a net moment or is an antiferromagnet in 4 of 7, gave moments to 7 of 18 that have no magnetic order, and made weak magnets' moments several times too large. Its competing phases and elements may have used any of our builds. Put on one zero, their energies agreed within 0.13 meV per atom in nine of ten, but about one magnetic run in fifty ended in another state."}, "notes": ["The moments are spins alone, and a site's is that within a sphere whose radius is about 0.4 of its atom's shortest bond.", "The values with spin–orbit coupling rest on a further run, with no atom moved and the spins started along c. All the others leave it out.", "r²SCAN can give a metal moments that are too large, or that the real one lacks, and can choose the wrong order."], "caution": "Some of these results are doubtful; see the notes after them.", "values": {"magnetic_order": "antiferromagnetic", "kind_of_order_is_decided_in_this_method": true, "net_moment_μB_per_formula_unit": 0.0, "site_moments_μB": {"Ti": [0.46, -0.46]}, "with_spin_orbit": {"sizes_of_spin_moments_μB": {"Ti": 0.47}}, "without_it_on_the_same_k_points": {"sizes_of_spin_moments_μB": {"Ti": 0.48}}, "list_of_orders": [{"order": "the ground state's order (spins opposed in none of the Ti–Ti pairs at 2.85 Å, none at 2.87 Å and all at 3.67 Å)", "energy_meV_per_magnetic_atom": -10.5}, {"order": "parallel spins", "energy_meV_per_magnetic_atom": 0}, {"order": "spins opposed in none of the Ti–Ti pairs at 2.85 Å, half at 2.87 Å and none at 3.67 Å", "energy_meV_per_magnetic_atom": 4.7}, {"order": "spins opposed in half of the Ti–Ti pairs at 2.85 Å, none at 2.87 Å and all at 3.67 Å", "energy_meV_per_magnetic_atom": 5.8}]}, "structure": {"cell": {"a": 9.328, "b": 5.718, "c": 4.663, "beta": 104.27}, "sites": [["Ti", "8j", 0.1251, 0.2483, 0.2514], ["Rh", "4i", 0.1245, 0, 0.7532], ["Pt", "4i", 0.3748, 0, 0.2495]], "relaxed_in": "r²SCAN", "starting_structure": "a calculated one from the Alexandria database"}, "ground_state": {"method": "r²SCAN", "program": "dft", "energy_above_hull_meV_per_atom": 25}, "notes_on_the_results": {"notes": ["By their coarse meshes of k-points, the list's energies can be several meV off.", "Spins are parallel out to 2.87 Å, and opposed in all of the Ti–Ti pairs at 3.67 Å and in all at 3.69 Å.", "This is the lowest state found from 18 collinear starts. The list's distances and energies, per Ti, are from rougher runs with fewer k-points, on the structure relaxed from parallel spins. With the full k-points, and relaxed only where that promised a gain, this state lies 10.7 meV per Ti below parallel spins. Relaxing this order promised next to no gain, so its structure is the one to which the parallel start relaxed. The list leaves out further states, from +6.6 up."]}}